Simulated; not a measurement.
{"material": "amorphous SiO₂/largely crystalline HfO₂ with an oxide layer of 75% P and 25% Nb", "family": "dipole layers between amorphous silica and largely crystalline hafnia", "design": {"dopant": "Nb", "codopant": "P", "share": 75}, "added_cations_1e14_per_cm2": {"Nb": 1.81, "P": 5.44}, "method": "Learned potentials made this structure. NEP89 quenched the two films, and PET-MAD relaxed them, and then, with every mass set to 25 u, melted the middle of the stack at 5000 K, held it at 3200 K for 4.5 ps, cooled it to 1400 K in 9 ps and then to 100 K, and relaxed it. r²SCAN at 500 eV (PAW, Γ point, dipole correction) then relaxed it for up to 12 steps, towards 0.12 eV/Å. Atoms tagged 0 stayed where the potentials put them, and those tagged 2 moved as one body. The undoped stacks' and crystalline oxides' values were calculated beforehand in the DFT code, with the same PAW files. A threshold shift is the vacuum step of a blank, which is the same stack with a layer of HfO₂, less this stack's. Each film's order is measured by the strongest Bragg peak of its outermost 12 cations, which is 1 in a perfect crystal. With only that many atoms, even a glass has a sizeable peak by chance. They are mostly atoms that are held during the melt, so either film can be less ordered nearer the layer. A cell counts only if a chain of bonds to oxygen joins the silica to the hafnia. By our own rule, a bond is within 1.25 times the sum of two covalent radii, or 3.1 Å for Ag, Cd, Hg, Tl, Pb, Bi and Po. This test wasn't applied to the blank's cells, or to those of the check against measurements. In trials with P alone, no chain of bonds joined the silica to the hafnia in 3 of 16 cells. The shift of such a cell is that of two separate faces with the oxide between them, and not of a bonded gate stack.", "check_against_measurements": "This method missed its check: for six elements, differences between mean shifts were 0.32 V off, where 0.25 was allowed and predicting no change gives 0.44. That supports a large change's direction, and not its size. The other quantities are unchecked. No measured shift was compared for Nb. No measured shift was compared for P.", "limits": "There is no silicon channel, gate metal or fixed charge, and the layer was put at the interface by hand. The potentials have no explicit long-range electrostatics. PET-MAD's energies favour large dipoles more than r²SCAN's do, so it probably exaggerates differences between layers. The slab's free faces can set its gap. The melt's height is fixed by an assumed volume for each oxide, which the added thickness mostly repeats.", "zero_of_the_shifts": "The blank only adds HfO₂ to HfO₂, which should shift nothing, yet its vacuum step lies 0.26 ± 0.05 V from that of the stack with no layer, for an unknown cause. So the zero of these shifts is unsure by about that much, and those from the blank were mostly more negative than the measured ones.", "threshold_shift_of_all_cells_V": {"mean": -0.595, "standard_error": 0.086, "cells": 114, "mean_from_the_stack_with_no_layer": -0.318}, "r2SCAN": {"vacuum_step_hafnia_less_silica_eV": -1.44, "slab_gap_eV": 3.576, "highest_filled_state_shares": {"O": 0.96, "Si": 0.0, "Hf": 0.04, "P": 0.0, "Nb": 0.0}, "lowest_empty_state_shares": {"O": 0.33, "Si": 0.0, "Hf": 0.07, "P": 0.01, "Nb": 0.6}, "threshold_shift_V": 0.074, "largest_force_left_eV_per_angstrom": 0.105, "dopants": {"Nb": {"effective_coordination_number": 4.13, "oxygen_bond_angstrom": 1.9, "share_of_its_oxygens_on_Si": 0.11, "share_of_its_oxygens_on_Hf": 0.67}, "P": {"effective_coordination_number": 3.96, "oxygen_bond_angstrom": 1.537, "share_of_its_oxygens_on_Si": 0.21, "share_of_its_oxygens_on_Hf": 0.71}}, "strongest_Bragg_peak_of_the_outermost": {"Hf": 1.0, "Si": 0.56}, "fewest_bonds_to_cut_to_part_the_films": 7, "Si_O_Si_bridges": 45, "oxygens_on_one_Si": 7, "O_O_bonds": 0}, "structure_from_the_learned_potentials": {"cell_angstrom": [10.5, 10.5, 30.0], "elements": "O O O O O Si Si O Si Si Si Si O O O O O O Si O O O Si O Si Si O Si Si O O O O O O Si O O O O Si O O O O Si Si Si O O O Si Si Si O O O O O O O Si O O O Si O O Si Si O O Hf O O O Hf Hf O O O O Hf O O Hf O O Hf O Hf O O O Hf O O O O O Hf Hf O O O O O O O Hf O O O O O O O Hf Hf Hf Hf O O O O O Hf O O Hf Hf O O Hf Hf O O Hf Hf O Hf Hf O O P O Nb O O O O O P P O P O O O O O O O O P O O Nb P O O O", "tags": "0001110111010010110000111011001110100011000101001010110000100111100011111221121121211121112222111222211222222112111211222111222222121121121112211111111111111111111111111111", "positions_angstrom": [[0.65, 7.372, 8.557], [7.923, 1.244, 8.786], [8.606, 9.774, 5.773], [2.152, 6.46, 15.996], [3.111, 0.342, 10.873], [7.921, 6.62, 9.931], [7.054, 9.508, 6.216], [6.598, 6.751, 10.879], [8.14, 2.793, 9.118], [5.378, 5.881, 11.49], [3.577, 5.791, 7.148], [4.723, 0.414, 11.215], [9.646, 9.429, 8.081], [1.666, 3.479, 5.221], [8.984, 7.848, 10.069], [0.365, 2.667, 7.319], [10.229, 5.918, 12.306], [4.11, 6.517, 10.753], [6.63, 6.561, 6.951], [2.725, 1.775, 6.842], [2.504, 6.864, 6.549], [7.392, 6.573, 8.396], [5.086, 8.908, 13.689], [0.816, 1.415, 11.281], [9.942, 2.241, 11.481], [6.426, 0.661, 8.523], [5.531, 0.272, 9.817], [8.895, 4.867, 12.104], [10.016, 9.482, 6.512], [9.395, 3.806, 5.448], [9.47, 2.72, 10.016], [8.596, 5.254, 10.496], [5.417, 1.781, 11.857], [0.58, 0.2, 6.329], [7.5, 3.708, 12.319], [1.262, 1.297, 7.332], [8.175, 3.65, 7.761], [7.003, 2.709, 5.522], [6.768, 3.096, 9.904], [2.082, 4.68, 11.106], [0.353, 3.848, 6.172], [1.536, 0.612, 8.761], [5.041, 6.431, 7.24], [5.828, 9.366, 18.732], [3.737, 4.37, 6.402], [2.472, 7.148, 14.494], [5.783, 1.675, 5.831], [3.136, 2.977, 5.837], [9.979, 3.586, 12.365], [4.432, 2.27, 5.104], [4.911, 9.651, 12.253], [7.929, 3.869, 6.175], [2.73, 5.881, 10.157], [1.56, 0.306, 10.348], [6.676, 9.743, 7.788], [6.801, 7.912, 6.046], [5.627, 1.62, 7.466], [6.175, 0.134, 5.389], [1.658, 8.209, 19.727], [0.434, 5.36, 6.789], [0.163, 8.031, 6.096], [10.26, 8.53, 9.317], [0.643, 9.439, 10.361], [5.13, 4.309, 11.309], [7.071, 6.309, 15.329], [0.928, 6.899, 7.002], [2.892, 5.455, 8.579], [7.207, 5.324, 6.064], [6.251, 3.15, 11.438], [1.273, 5.852, 11.998], [1.673, 6.967, 10.836], [2.12, 6.048, 13.392], [0.431, 2.334, 17.094], [1.577, 0.252, 22.883], [10.321, 8.358, 24.893], [6.592, 4.224, 21.072], [8.542, 7.662, 20.235], [3.324, 1.669, 23.367], [10.335, 0.882, 18.374], [8.816, 2.9, 17.436], [6.826, 0.299, 24.838], [10.328, 1.547, 21.313], [10.322, 6.917, 23.37], [3.148, 9.526, 18.299], [1.582, 5.93, 18.423], [0.24, 9.467, 18.561], [5.073, 8.032, 23.08], [6.84, 6.896, 21.243], [1.442, 6.016, 20.492], [4.222, 4.378, 19.851], [5.074, 9.505, 24.468], [8.585, 5.504, 22.884], [3.324, 0.3, 24.839], [8.57, 8.03, 23.082], [5.23, 2.819, 20.364], [4.656, 1.039, 19.518], [5.304, 8.193, 16.751], [6.82, 8.358, 24.896], [5.073, 2.783, 23.076], [6.825, 5.548, 24.839], [5.074, 4.255, 24.467], [1.544, 2.317, 20.585], [8.946, 1.267, 12.396], [10.326, 5.549, 24.843], [3.324, 5.55, 24.841], [3.324, 8.36, 24.894], [8.585, 0.252, 22.884], [1.576, 5.502, 22.884], [10.326, 0.298, 24.841], [8.475, 7.223, 16.686], [0.665, 4.15, 20.593], [8.574, 2.781, 23.081], [3.248, 6.515, 21.261], [3.368, 2.205, 21.321], [9.433, 7.953, 18.408], [1.573, 8.03, 23.083], [8.67, 5.665, 19.636], [6.282, 10.176, 16.481], [3.322, 6.92, 23.368], [6.821, 6.919, 23.37], [1.574, 9.505, 24.469], [7.044, 7.184, 18.308], [10.271, 6.865, 21.229], [3.772, 9.176, 20.821], [5.078, 0.256, 22.883], [10.326, 3.108, 24.891], [8.574, 9.504, 24.469], [6.822, 3.109, 24.892], [1.577, 2.78, 23.079], [1.576, 4.254, 24.468], [8.651, 0.568, 20.642], [3.326, 3.108, 24.893], [7.37, 9.398, 20.776], [5.107, 5.894, 20.721], [6.823, 1.671, 23.368], [2.166, 2.457, 18.65], [6.692, 1.389, 21.238], [8.577, 4.254, 24.468], [5.564, 10.186, 20.715], [1.297, 4.15, 16.678], [8.577, 4.428, 20.997], [10.325, 1.667, 23.367], [5.075, 5.505, 22.882], [1.843, 0.137, 19.93], [6.845, 6.544, 13.843], [7.899, 9.063, 16.471], [3.269, 0.987, 17.86], [5.575, 5.91, 13.173], [4.784, 1.14, 16.913], [6.479, 3.041, 18.586], [0.467, 9.109, 16.541], [9.583, 7.703, 14.949], [1.163, 5.645, 16.971], [2.682, 9.344, 19.8], [5.296, 10.0, 14.815], [7.857, 2.401, 18.505], [7.693, 0.858, 18.613], [10.213, 6.023, 16.746], [10.176, 2.178, 15.21], [3.891, 7.861, 14.144], [1.428, 8.418, 14.363], [4.721, 7.107, 19.071], [10.119, 10.036, 14.349], [8.062, 6.027, 13.098], [0.117, 8.779, 15.096], [9.768, 9.452, 20.332], [1.945, 1.054, 16.558], [9.042, 1.101, 14.287], [5.67, 7.909, 18.194], [8.605, 2.679, 19.892], [7.535, 0.944, 15.257], [6.547, 8.065, 13.604]]}, "structure_after_r2SCAN": {"cell_angstrom": [10.5, 10.5, 30.0], "elements": "O O O O O Si Si O Si Si Si Si O O O O O O Si O O O Si O Si Si O Si Si O O O O O O Si O O O O Si O O O O Si Si Si O O O Si Si Si O O O O O O O Si O O O Si O O Si Si O O Hf O O O Hf Hf O O O O Hf O O Hf O O Hf O Hf O O O Hf O O O O O Hf Hf O O O O O O O Hf O O O O O O O Hf Hf Hf Hf O O O O O Hf O O Hf Hf O O Hf Hf O O Hf Hf O Hf Hf O O P O Nb O O O O O P P O P O O O O O O O O P O O Nb P O O O", "tags": "0001110111010010110000111011001110100011000101001010110000100111100011111221121121211121112222111222211222222112111211222111222222121121121112211111111111111111111111111111", "positions_angstrom": [[0.65, 7.372, 8.557], [7.923, 1.244, 8.786], [8.606, 9.774, 5.773], [2.032, 7.273, 15.813], [3.09, 0.428, 10.862], [7.894, 6.674, 9.938], [7.054, 9.508, 6.216], [6.568, 6.912, 10.852], [8.163, 2.795, 9.097], [5.363, 6.05, 11.497], [3.577, 5.791, 7.148], [4.693, 0.534, 11.157], [9.646, 9.429, 8.081], [1.666, 3.479, 5.221], [9.008, 7.844, 10.075], [0.365, 2.667, 7.319], [10.248, 5.79, 12.41], [4.068, 6.593, 10.732], [6.63, 6.561, 6.951], [2.725, 1.775, 6.842], [2.504, 6.864, 6.549], [7.392, 6.573, 8.396], [5.144, 9.224, 13.555], [0.82, 1.466, 11.209], [9.918, 2.229, 11.244], [6.426, 0.661, 8.523], [5.494, 0.386, 9.778], [8.84, 4.917, 12.163], [10.016, 9.482, 6.512], [9.395, 3.806, 5.448], [9.598, 2.866, 9.817], [8.5, 5.294, 10.586], [5.343, 1.899, 11.84], [0.58, 0.2, 6.329], [7.479, 3.696, 12.558], [1.262, 1.297, 7.332], [8.175, 3.65, 7.761], [7.003, 2.709, 5.522], [6.903, 3.124, 10.038], [2.152, 4.76, 11.252], [0.353, 3.848, 6.172], [1.536, 0.612, 8.761], [5.041, 6.431, 7.24], [5.812, 10.238, 18.324], [3.737, 4.37, 6.402], [2.36, 7.8, 14.282], [5.783, 1.675, 5.831], [3.136, 2.977, 5.837], [9.838, 3.466, 12.338], [4.432, 2.27, 5.104], [4.964, 9.71, 12.034], [7.929, 3.869, 6.175], [2.709, 5.894, 10.159], [1.557, 0.319, 10.335], [6.676, 9.743, 7.788], [6.801, 7.912, 6.046], [5.627, 1.62, 7.466], [6.175, 0.134, 5.389], [1.681, 9.068, 19.338], [0.434, 5.36, 6.789], [0.163, 8.031, 6.096], [10.273, 8.536, 9.313], [0.649, 9.45, 10.362], [5.259, 4.462, 11.34], [7.085, 6.718, 15.292], [0.928, 6.899, 7.002], [2.892, 5.455, 8.579], [7.207, 5.324, 6.064], [6.269, 3.216, 11.517], [1.269, 5.97, 12.02], [1.573, 6.957, 10.737], [2.046, 6.559, 13.321], [0.342, 3.115, 16.689], [1.599, 1.192, 22.488], [10.343, 9.297, 24.498], [6.615, 5.132, 20.668], [8.55, 8.576, 19.888], [3.346, 2.608, 22.971], [10.253, 1.732, 18.061], [8.77, 3.766, 17.007], [6.847, 1.239, 24.442], [10.329, 2.465, 20.912], [10.344, 7.857, 22.974], [3.176, 10.372, 17.905], [1.533, 6.664, 18.159], [0.252, 10.328, 18.171], [5.094, 8.972, 22.684], [6.841, 7.827, 20.871], [1.46, 6.891, 20.194], [4.203, 5.284, 19.491], [5.095, 10.445, 24.073], [8.606, 6.443, 22.488], [3.345, 1.239, 24.444], [8.592, 8.969, 22.686], [5.246, 3.735, 19.943], [4.672, 1.947, 19.089], [5.32, 8.932, 16.4], [6.841, 9.298, 24.501], [5.095, 3.723, 22.681], [6.847, 6.488, 24.443], [5.095, 5.194, 24.071], [1.56, 3.21, 20.186], [8.774, 1.296, 11.94], [10.348, 6.488, 24.448], [3.345, 6.49, 24.446], [3.346, 9.299, 24.498], [8.606, 1.192, 22.488], [1.598, 6.442, 22.489], [10.347, 1.237, 24.446], [8.443, 8.002, 16.419], [0.624, 5.027, 20.278], [8.596, 3.72, 22.686], [3.279, 7.437, 20.897], [3.384, 3.091, 20.919], [9.426, 8.839, 18.055], [1.595, 8.97, 22.687], [8.698, 6.566, 19.282], [6.273, 10.958, 16.098], [3.344, 7.859, 22.973], [6.843, 7.859, 22.974], [1.596, 10.444, 24.073], [7.031, 8.045, 18.053], [10.297, 7.78, 20.858], [3.78, 10.094, 20.432], [5.1, 1.196, 22.488], [10.347, 4.047, 24.495], [8.596, 10.443, 24.073], [6.844, 4.049, 24.497], [1.598, 3.72, 22.684], [1.598, 5.193, 24.073], [8.686, 1.478, 20.189], [3.348, 4.048, 24.498], [7.379, 10.325, 20.365], [5.132, 6.784, 20.354], [6.844, 2.61, 22.972], [2.163, 3.319, 18.272], [6.699, 2.311, 20.834], [8.599, 5.194, 24.072], [5.576, 11.113, 20.309], [1.205, 4.938, 16.339], [8.637, 5.301, 20.612], [10.347, 2.607, 22.971], [5.096, 6.444, 22.487], [1.851, 1.002, 19.499], [6.829, 6.809, 13.803], [7.868, 9.845, 16.142], [3.258, 1.836, 17.466], [5.532, 6.171, 13.177], [4.727, 1.921, 16.439], [6.456, 3.966, 18.17], [0.478, 9.912, 16.17], [9.544, 8.456, 14.672], [1.071, 6.408, 16.728], [2.699, 10.208, 19.394], [5.392, 10.529, 14.419], [7.818, 3.299, 18.088], [7.631, 1.761, 18.21], [10.119, 6.781, 16.538], [10.079, 2.864, 14.878], [3.86, 8.332, 14.041], [1.36, 9.094, 13.994], [4.686, 7.999, 18.733], [10.031, 10.829, 14.039], [8.009, 6.151, 13.08], [0.057, 9.574, 14.737], [9.79, 10.338, 19.959], [1.881, 1.838, 16.224], [8.892, 1.941, 13.81], [5.661, 8.757, 17.856], [8.593, 3.589, 19.456], [7.466, 1.723, 14.875], [6.565, 8.319, 13.497]]}, "notes_on_the_results": {"note": "This is one small cell. Its step scatters from cell to cell by 0.6 to 1.2 V, depending on the layer, so only the mean of many is a prediction. A state's shares are as the DFT code divides it among the atoms, and another division would give other shares. In 30 of the 114 cells in the mean, cutting 3 bonds or fewer would part the two films. The other 84 have a mean shift of −0.62 ± 0.10 V."}, "run_times": ["melt and quench of 2 cells with the learned potential PET-MAD, 64 runs (172 atoms): 2,128 to 6,033 s each on 4 vCPUs (AMD EPYC, Intel Xeon).", "r²SCAN relaxation, 127 runs (172 atoms): 105 to 955 s each on 16 vCPUs (AMD EPYC, Intel Xeon).", "HSE06 single point, 3 runs (172 atoms): 422 to 523 s each on 16 vCPUs (AMD EPYC, Intel Xeon)."]}